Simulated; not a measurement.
{"formula": "Cs3Ce3PuSe8", "space_group": "R-3m", "property": "magnetic ground state among collinear orders", "method": {"name": "r²SCAN+rVV10", "program": "dft", "known_error": "On compounds of Ce, Yb and the actinides in our tests, it told rightly whether a magnet has a net moment or is an antiferromagnet in 29 of 41, and gave moments to 30 of 43 that have no magnetic order."}, "notes": ["The moments are spins alone, and a site's is that within a sphere whose radius is about 0.4 of its atom's shortest bond.", "A label such as Se2 counts that element's sites, in the structure's order.", "The values with spin–orbit coupling rest on a further run, with no atom moved and the spins started along c. All the others leave it out. A small change in Ce's spin doesn't show that the coupling matters little.", "The polarisation is averaged over about 0.1 eV.", "r²SCAN leaves the 4f electron of trivalent Ce at the Fermi level, which can make an insulator a metal. A partly filled 4f shell has several states in r²SCAN, and a calculation can end in one that is up to 0.1 eV per atom above the lowest.", "A partly filled 5f shell has several states in r²SCAN, and a calculation can end in one that is up to 0.1 eV per atom above the lowest, with another gap and another ranking of the magnetic orders.", "The moments on plutonium are the spins alone, without the orbital moment, which opposes the spin and is usually as large or larger. The real moments on plutonium, and their order, may be quite different, or they may vanish. With five 5f electrons plutonium's real moment is about 1 μB at most, and with six it is zero, so a larger spin here doesn't mean a larger real moment.", "r²SCAN+rVV10 can give a metal moments that are too large, or that the real one lacks, and can choose the wrong order.", "The moment on Ce is the spin alone, without the orbital moment, which opposes the spin and is usually larger."], "caution": "Some of these results are doubtful; see the notes after them.", "structure": {"cell": {"a": 8.625, "c": 25.171}, "sites": [["Cs", "9d", 0.5, 0, 0.5], ["Ce", "9e", 0.5, 0, 0], ["Pu", "3a", 0, 0, 0], ["Se", "6c", 0, 0, 0.2703], ["Se", "18h", 0.1661, 0.8339, 0.0616]], "relaxed_in": "r²SCAN+rVV10", "starting_structure": "a calculated one from the Alexandria database"}, "values": {"magnetic_order": "ferromagnetic", "kind_of_order_is_decided_in_this_method": false, "net_moment_μB_per_formula_unit": 7.0, "magnetisation_T": 0.15, "site_moments_μB": {"Ce": 0.77, "Pu": 4.73, "Se2": -0.05}, "spin_polarisation_at_fermi_level_percent": 100, "whole_band_gap_of_the_insulating_spin_eV": 2.61, "with_spin_orbit": {"sizes_of_spin_moments_μB": {"Ce": 0.8, "Pu": 4.43}, "net_spin_moment_μB_per_formula_unit": 6.82}, "without_it_on_the_same_k_points": {"sizes_of_spin_moments_μB": {"Ce": 0.8, "Pu": 4.67}, "net_spin_moment_μB_per_formula_unit": 7.0}, "list_of_orders_from_another_structure_or_filling": [{"order": "spins opposed in none of the Ce–Ce pairs at 4.31 Å, all at 8.75 Å and none of the Ce–Pu pairs at 4.31 Å", "energy_meV_per_magnetic_atom": 0.0}, {"order": "parallel spins", "energy_meV_per_magnetic_atom": 0}, {"order": "spins opposed in 2/3 of the Ce–Ce pairs at 4.31 Å, all at 8.75 Å and 1/3 of the Ce–Pu pairs at 4.31 Å", "energy_meV_per_magnetic_atom": 1.6}, {"order": "Ce opposed to Pu (spins opposed in none of the Ce–Ce pairs at 4.31 Å, none at 8.75 Å and all of the Ce–Pu pairs at 4.31 Å)", "energy_meV_per_magnetic_atom": 11.0}]}, "ground_state": {"method": "r²SCAN+rVV10", "program": "dft", "energy_above_hull_meV_per_atom": 13}, "notes_on_the_results": {"notes": ["By their coarse meshes of k-points, the list's energies can be several meV off.", "The runs in the list of orders had another structure, spin state or filling of the orbitals than the ground state, so their energies don't measure the coupling of its spins.", "The magnetic order is undecided, since the lowest states are too close to rank with confidence. One of them has opposed spins and no net moment, and the values are for another.", "This is the lowest state found from 14 collinear starts. The list's distances and energies, per Ce or Pu atom, are from rougher runs with fewer k-points, on one structure close to the final one. With the two compared states relaxed and with the full k-points, the best other state lies within 0.1 meV per Ce or Pu atom of it. The list leaves out further states, from +8.7 up.", "Parallel spins gain 23 meV per Ce or Pu atom on leaving the crystal's symmetry, under which the electrons share a degenerate level's orbitals equally. That comes from filling some of those orbitals rather than others, together with the distortion, and mostly from the filling if the atoms hardly move.", "Spin–orbit coupling, which the search of orders leaves out, splits an f shell's levels by itself, so the real crystal may gain nothing by distorting.", "The ground state's Fermi level lies less than 0.1 eV below a gap of about 0.5 eV, with 1 hole between them for every 15 atoms. It is a half-metal, with its gap in the minority spin. r²SCAN puts the filled 5f levels of plutonium too high and the empty ones too low, which can close a gap, and then makes its magnetic order and spin polarisation unreliable."]}}